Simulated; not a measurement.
{"formula": "Er2Ru2O7", "space_group": "Fd-3m", "property": "relaxed structure and formation energy", "method": {"name": "r²SCAN", "program": "our DFT code", "known_error": "On compounds of trivalent lanthanides with 4f in the core in our tests, it missed measured volumes by 1.5% and five formation enthalpies by 0.1 eV per atom on average. Its competing phases and elements may have used any of our builds. Put on one zero, their energies agreed within 0.13 meV per atom in nine of ten, but about one magnetic run in fifty ended in another state."}, "notes": ["A learned potential took the relaxation's first steps, and DFT finished it. No distortion of lower symmetry was looked for, except any that an order of spins or orbitals brings, so the crystal may be unstable against one.", "The hull is built from a list of measured and predicted phases of these elements, in the same method. Most of those were relaxed by a learned potential and then loosely by DFT, which in a few left the potential's cell as it was.", "A label such as O1 counts that element's sites, in the structure's order.", "The formation energy is relative to hcp Er (taken without spin, though weak 5d moments would lower that metal by about 20 meV per atom in r²SCAN with 4f frozen), hcp Ru and O₂ molecules.", "Our list of phases has no other structure of this formula, so none was compared.", "Er is calculated as trivalent, with its 4f electrons held in the core, so their moment and levels are left out. Its PAW file is pslibrary's, regenerated with an added f projector that was set by agreement with VASP.", "Holding 4f in the core leaves false steps in formation energy from one lanthanide to the next. In our tests against measurement, and relative to La₂O₃, the sesquioxides in plain r²SCAN are bound too weakly by 0.4 eV for each Pr, 0.25 for Nd and 0.1 for Sm, and too strongly by up to 0.1 for Tb to Er and 0.2 for Tm. Gd's and Lu's, with 4f in the valence, are 0.15 and 0.2 too weak on that scale. The steps are smaller in alloys. The energy above the hull mostly cancels these steps. A frozen 4f shell overstates the lanthanides' contraction. In our r²SCAN tests against measured cells, insulators' volumes were typically 2% too large with Pr or Nd and 1 to 2% too small with Dy to Tm, against 0.5% too large with Y, La or Lu.", "Its gap is called direct or indirect in the zone of the magnetic cell, which is twice as large as the crystal's primitive cell and folds its bands.", "The calculation leaves out spin–orbit coupling, which is strong on Ru, and can change or remove the moments, and with them the order and any gap.", "r²SCAN can choose the wrong magnetic order, or give one to a crystal that really has none."], "caution": "Some of these results are doubtful; see the notes after them.", "structure": {"origin_choice": 2, "cell": {"a": 10.08}, "sites": [["Er", "16c", 0, 0, 0], ["Ru", "16d", 0.5, 0.5, 0.5], ["O", "8a", 0.125, 0.125, 0.125], ["O", "48f", 0.4118, 0.125, 0.125]], "relaxed_in": "r²SCAN", "before_relaxation": {"source": "a measured one from the Crystallography Open Database", "space_group": "Fd-3m", "origin_choice": 2, "cell": {"a": 10.106}, "sites": [["Er", "16c", 0, 0, 0], ["Ru", "16d", 0.5, 0.5, 0.5], ["O", "8a", 0.125, 0.125, 0.125], ["O", "48f", 0.4142, 0.125, 0.125]]}}, "values": {"formation_energy_eV_per_atom": -2.496, "energy_above_hull_meV_per_atom": 0, "band_gap_eV": 0.12, "gap_is_direct": false, "least_direct_gap_eV": 0.33, "density_g_per_cm3": 8.41, "volume_Å3_per_atom": 11.64, "magnetic_order_without_4f_moments": "antiferromagnetic", "kind_of_order_is_decided_in_this_method": false, "net_moment_without_4f_moments_μB_per_formula_unit": 0.0, "dimensions_of_bonding": 3, "is_polar": false, "nearest_neighbours_Å": {"Ru–O": 1.99, "Er–O": 2.18}, "neighbours": {"Er": "8 O (2 at 2.18 and 6 at 2.42 Å) [distorted ErO₈ cube]", "Ru": "6 O at 1.99 Å [RuO₆ octahedron, angles 81 to 99°]", "O1": "4 Er at 2.18 Å", "O2": "2 Ru at 1.99 Å (127° apart) and 2 Er at 2.42 Å"}, "shortest_distances_of_other_pairs_Å": {"Er–Er": 3.56, "Er–Ru": 3.56, "Ru–Ru": 3.56}, "lowest_mixture_of_other_formulas": [{"formula": "Er5Ru2O12", "space_group": "C2/m", "share_of_atoms": 0.691, "formation_energy_eV_per_atom": -3.07, "structure_is_by_analogy": true}, {"formula": "RuO2", "space_group": "P4_2/mnm", "share_of_atoms": 0.3, "formation_energy_eV_per_atom": -1.193, "structure_is_from": "the Materials Project"}, {"formula": "Ru", "share_of_atoms": 0.009}], "energy_above_that_mixture_meV_per_atom": -17}, "measured": ["Measured at an unlisted temperature: a = 10.106 Å (Taira et al., Journal of Solid State Chemistry 176, 165, 2003; COD 1533492). The relaxed volume is 0.8% smaller. In the measured cell, the relaxed fractional coordinates put every atom within 0.03 Å of its measured place.", "The measured Néel temperature of its Ru atoms is about 90 K, by neutron diffraction, on a powder (Taira et al., Journal of Solid State Chemistry, 2003).", "Measured: volume 11.73 Å³/atom (diffraction)."], "notes_on_the_results": {"notes": ["Through its 8 O, Er shares edges with 6 Er and 6 Ru. Through its 6 O, Ru shares edges with 6 Er, and corners with 6 Ru (Ru–O–Ru 127°).", "The relaxed crystal is itself among the listed phases, one from the Materials Project, and the Materials Project or the COD lists a sample in its space group.", "The magnetic order is undecided, since the states that were compared may fill their orbitals differently.", "In its magnetic order, a distortion shifts atoms by up to 0.02 Å, which is averaged out in the structure that is given.", "Without a U, the gap in r²SCAN of a compound with moments on an open d shell can be several times too narrow."]}, "run_times": {"relaxation_and_ground_state": ["The learned potential PET-OMat, first guess at the structure, which DFT may not use (22 atoms): 9 s on 4 vCPUs (AMD EPYC).", "Our DFT code, r²SCAN single point, 4 runs (22 atoms): from 9 s (5×5×5 k-mesh, light settings) to 22 s (4×4×4 k-mesh, spin-polarised) on 4 vCPUs (AMD EPYC), summing to 63 s.", "Our DFT code, r²SCAN single point, 9 runs (spin-polarised): from 10 s (22 atoms, 5×5×5 k-mesh, light settings) to 49 s (44 atoms, 64 k-points, light settings) on 16 vCPUs (AMD EPYC), summing to 3.9 min.", "Our DFT code, r²SCAN relaxation, 4 runs (spin-polarised): from 17 s (22 atoms, 6×6×6 k-mesh, 6 steps) to 1.7 min (44 atoms, 72 k-points, 6 steps) on 16 vCPUs (AMD EPYC), summing to 3.5 min.", "Our DFT code, r²SCAN single point with band energies, 2 runs (44 atoms, 72 k-points, spin-polarised): 41 s (bands at 8 k-points) and 87 s (bands at 48 k-points) on 16 vCPUs (AMD EPYC).", "Together these used 2.6 vCPU-hours."]}}